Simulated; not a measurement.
{"formula": "CdBiSb", "space_group": "P3m1", "property": "electric field gradients and quadrupole couplings", "method": {"name": "r²SCAN+rVV10", "program": "dft", "known_error": "In our tests on 74 crystals, 83 quadrupole couplings of various elements lay typically 10% from the measured ones, and within 25% four times in five, though small ones can be far off."}, "notes": ["Spin–orbit coupling is left out, which can move the gradients at and beside Bi and Sb. In our tests it moved some heavy elements' by next to nothing, and Bi's in Bi₂Se₃ by over half."], "caution": "Some of these results are doubtful; see the notes after them.", "structure": {"cell": {"a": 4.304, "c": 5.445}, "sites": [["Cd", "1a", 0, 0, 0], ["Bi", "1b", "1/3", "2/3", 0.3543], ["Sb", "1c", "2/3", "1/3", 0.6916]], "relaxed_in": "r²SCAN+rVV10", "starting_structure": "a calculated one from the Alexandria database"}, "values": {"sites": null}, "ground_state": {"method": "r²SCAN+rVV10", "program": "dft", "energy_above_hull_meV_per_atom": 123, "magnetic_order": "none"}, "notes_on_the_results": {"notes": ["The gradients are for atoms at rest. Vzz is the tensor's principal value of largest size, in 10²¹ V/m², and η its asymmetry. C_Q is the size of eQVzz/h, for ²⁰⁹Bi, which has spin 9/2 and Q = −422 mb (arXiv:2503.19488). None is given as a value, since a gradient at Bi didn't settle.", "The gradient at Bi didn't settle, since its Vzz of about −0.20 changes by 0.11 on a coarser mesh of k-points.", "Vzz at other sites: Cd −1.11, Sb +4.34.", "At another element's site that isn't called unsure, a coarser mesh of k-points may change the gradient by up to a quarter, or by 0.04 × 10²¹ V/m² where it is small."]}, "run_times": {"this_property": ["r²SCAN+rVV10 single point with electric field gradients, 2 runs (3 atoms, 800 eV cutoff): 27 s (5,445 k-points) and 58 s (12,348 k-points) on 16 vCPUs (AMD EPYC)."]}}